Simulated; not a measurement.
{"formula": "MgNbVO6", "space_group": "P4_2nm", "property": "Raman spectrum", "method": {"name": "harmonic modes at Γ, from force constants, Born charges and Raman tensors by perturbation theory in r²SCAN, with Placzek's formula for a powder's areas at 532 nm and 300 K, off resonance", "program": "The DFT code, with our own scripts for the modes, their symmetries and their areas", "known_error": "In our tests on 40 insulators, half of 110 measured Raman lines were met within 1.4%, and nine in ten within 7%; none of those crystals had an imaginary mode at Γ."}, "notes": ["Strongest means of largest area. Widths aren't calculated, and a narrow line may stand taller.", "A mode whose frequency is imaginary or zero has no Raman strength.", "Only a few kinds of bond are examined in naming a mode's motion, so it may also stretch others.", "Polar modes are given at their transverse frequencies, with only the Raman area that is scattered within about 15 cm⁻¹ of those. Their longitudinal and oblique waves scatter at other frequencies, and are left out of the lines, the total and the shares.", "A negative frequency is an imaginary one.", "Stability away from Γ wasn't calculated.", "The remaining notes are on the crystal's structure and ground state.", "The gap in r²SCAN is typically 20 to 30% too narrow, by our tests."], "caution": "Some of these results are doubtful; see the notes after them.", "structure": {"cell": {"a": 4.641, "c": 8.901}, "sites": [["Mg", "2a", 0, 0, 0], ["Nb", "2a", 0, 0, 0.3316], ["V", "2a", 0, 0, 0.6673], ["O", "4c", 0.1865, 0.1865, 0.5166], ["O", "4c", 0.198, 0.198, 0.824], ["O", "4c", 0.2104, 0.2104, 0.1809]], "relaxed_in": "r²SCAN", "starting_structure": "a calculated one from the Alexandria database"}, "values": {"lines_allowed_by_symmetry": 34, "strongest_line_cm-1": null, "strongest_line_percent_of_area": null, "strongest_line_efficiency_1e-9_per_cm_per_sr": null, "total_efficiency_1e-9_per_cm_per_sr": null, "lines": [{"frequency_cm-1": -235, "symmetry": "E", "area_percent_of_strongest": null, "kinetic_energy_and_motion": "V 43%, Nb 33%, O 22%; stretches V–O and Nb–O"}, {"frequency_cm-1": -143, "symmetry": "E", "area_percent_of_strongest": null, "kinetic_energy_and_motion": "O 60%, V 27%; stretches V–O and Nb–O"}, {"frequency_cm-1": 133, "symmetry": "B1", "area_percent_of_strongest": null, "kinetic_energy_and_motion": "O 100%"}, {"frequency_cm-1": 146, "symmetry": "B2", "area_percent_of_strongest": null, "kinetic_energy_and_motion": "Nb 54%, V 21%"}, {"frequency_cm-1": 160, "symmetry": "E", "area_percent_of_strongest": null, "kinetic_energy_and_motion": "O 40%, Nb 35%, Mg 24%"}, {"frequency_cm-1": 182, "symmetry": "A1", "area_percent_of_strongest": null, "kinetic_energy_and_motion": "O 65%, Nb 23%; stretches V–O and Nb–O"}, {"frequency_cm-1": 201, "symmetry": "E", "area_percent_of_strongest": null, "kinetic_energy_and_motion": "O 55%, V 21%, Mg 20%"}, {"frequency_cm-1": 251, "symmetry": "E", "area_percent_of_strongest": null, "kinetic_energy_and_motion": "Nb 35%, O 33%, V 24%"}, {"frequency_cm-1": 291, "symmetry": "E", "area_percent_of_strongest": null, "kinetic_energy_and_motion": "Mg 71%, O 20%"}, {"frequency_cm-1": 298, "symmetry": "B2", "area_percent_of_strongest": null, "kinetic_energy_and_motion": "O 39%, V 38%, Nb 20%"}, {"frequency_cm-1": 319, "symmetry": "E", "area_percent_of_strongest": null, "kinetic_energy_and_motion": "O 84%"}, {"frequency_cm-1": 323, "symmetry": "B1", "area_percent_of_strongest": null, "kinetic_energy_and_motion": "O 100%"}, {"frequency_cm-1": 324, "symmetry": "A1", "area_percent_of_strongest": null, "kinetic_energy_and_motion": "V 41%, Nb 33%, O 17%"}, {"frequency_cm-1": 363, "symmetry": "E", "area_percent_of_strongest": null, "kinetic_energy_and_motion": "Mg 51%, V 21%"}, {"frequency_cm-1": 375, "symmetry": "B2", "area_percent_of_strongest": null, "kinetic_energy_and_motion": "Mg 59%, O 28%"}, {"frequency_cm-1": 401, "symmetry": "E", "area_percent_of_strongest": null, "kinetic_energy_and_motion": "O 92%"}, {"frequency_cm-1": 404, "symmetry": "A1", "area_percent_of_strongest": null, "kinetic_energy_and_motion": "Mg 75%, V 17%"}, {"frequency_cm-1": 417, "symmetry": "E", "area_percent_of_strongest": null, "kinetic_energy_and_motion": "O 97%"}, {"frequency_cm-1": 428, "symmetry": "B1", "area_percent_of_strongest": null, "kinetic_energy_and_motion": "O 100%"}, {"frequency_cm-1": 436, "symmetry": "B2", "area_percent_of_strongest": null, "kinetic_energy_and_motion": "O 83%, Mg 16%"}, {"frequency_cm-1": 445, "symmetry": "E", "area_percent_of_strongest": null, "kinetic_energy_and_motion": "O 89%"}, {"frequency_cm-1": 460, "symmetry": "B2", "area_percent_of_strongest": null, "kinetic_energy_and_motion": "O 88%; stretches V–O"}, {"frequency_cm-1": 462, "symmetry": "A1", "area_percent_of_strongest": null, "kinetic_energy_and_motion": "O 89%"}, {"frequency_cm-1": 470, "symmetry": "E", "area_percent_of_strongest": null, "kinetic_energy_and_motion": "O 92%"}, {"frequency_cm-1": 499, "symmetry": "A1", "area_percent_of_strongest": null, "kinetic_energy_and_motion": "O 93%"}, {"frequency_cm-1": 556, "symmetry": "E", "area_percent_of_strongest": null, "kinetic_energy_and_motion": "O 88%; stretches Nb–O"}, {"frequency_cm-1": 583, "symmetry": "B2", "area_percent_of_strongest": null, "kinetic_energy_and_motion": "O 90%; stretches Nb–O"}, {"frequency_cm-1": 587, "symmetry": "A1", "area_percent_of_strongest": null, "kinetic_energy_and_motion": "O 94%; stretches Nb–O"}, {"frequency_cm-1": 594, "symmetry": "E", "area_percent_of_strongest": null, "kinetic_energy_and_motion": "O 78%; stretches V–O"}, {"frequency_cm-1": 671, "symmetry": "B2", "area_percent_of_strongest": null, "kinetic_energy_and_motion": "O 83%; stretches Nb–O"}, {"frequency_cm-1": 704, "symmetry": "A1", "area_percent_of_strongest": null, "kinetic_energy_and_motion": "O 98%"}, {"frequency_cm-1": 770, "symmetry": "B2", "area_percent_of_strongest": null, "kinetic_energy_and_motion": "O 81%, V 16%; stretches V–O"}, {"frequency_cm-1": 829, "symmetry": "A1", "area_percent_of_strongest": null, "kinetic_energy_and_motion": "O 100%; stretches Nb–O and V–O"}, {"frequency_cm-1": 857, "symmetry": "B2", "area_percent_of_strongest": null, "kinetic_energy_and_motion": "O 95%; stretches Nb–O and V–O"}], "optical_modes_by_where_symmetry_allows_them": {"Raman": "3B1 + 9B2", "Raman and infrared": "8A1 + 14E", "neither Raman nor infrared": "3A2"}, "mean_electronic_permittivity": 7.17}, "ground_state": {"method": "r²SCAN", "program": "dft", "energy_above_hull_meV_per_atom": 101, "magnetic_order": "none"}, "notes_on_the_results": {"notes": ["By the unsettled areas, the line of largest area above 50 cm⁻¹, at 182 cm⁻¹ and of symmetry A1, has an efficiency of 3180 × 10⁻⁹ per cm and steradian, and 35% of the area of all the transverse lines above 50 cm⁻¹. Together, they have 9169 × 10⁻⁹ per cm and steradian.", "No strongest line or area counts as a value, since the structure is unstable as calculated.", "In the vibration at 182 cm⁻¹, with the largest move of an atom taken as 0.1 Å, the first-order changes of length include −0.11 to +0.12 Å for V–O (1.82 to 1.91 Å long, and changing most at 1.91), −0.06 to +0.12 Å for Nb–O (1.93 to 2.05 Å long, and changing most at 2.05) and −0.07 to +0.03 Å for Mg–O (2.04 to 2.12 Å long, and changing most at 2.04).", "For the three strongest lines by the unsettled areas, the sites with at least 15% of the kinetic energy are: O1 (32%), O2 (29%) and Nb (23%) in the A1 line at 182 cm⁻¹; V (41%) and Nb (33%) in the A1 line at 324 cm⁻¹; O1 (90%) in the A1 line at 704 cm⁻¹. An element's sites are numbered in the structure's order.", "With a least direct gap of only 1.33 eV in r²SCAN, the Raman strengths are rough, and in our test a gap of 1.2 eV gave ZnO the wrong strongest line. They grow fast as a gap narrows, so any error in the gap shows in them, and a laser of 2.33 eV that is near the real gap, or above it, gives other strengths, by resonance.", "An imaginary frequency means that in r²SCAN the crystal would distort along that vibration. Moving the atoms along the vibration at 235i cm⁻¹ would lower the space group to Cm or Pc, or further, depending on how its components are combined."]}, "run_times": {"this_property": ["r²SCAN DFPT Γ-point phonons, permittivity and Born charges with their ground state (18 atoms, 128 k-points, further k-points of its own for the field's response): 72 s on 16 vCPUs (Intel Xeon).", "r²SCAN DFPT Raman tensors and χ⁽²⁾ with their ground state (18 atoms, 75 k-points, further k-points of its own for the field's response): 1.8 min on 16 vCPUs (Intel Xeon).", "Together these used 47 vCPU-minutes."]}}